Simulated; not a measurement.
{"formula": "CoCrSe2", "space_group": "Pmm2", "property": "magnetocrystalline anisotropy and orbital moments", "method": {"name": "r²SCAN with spin–orbit coupling, in the projected form, by second variation, summed by tetrahedra", "program": "dft", "known_error": "On 20 ferromagnetic metals in our tests, given their measured structures and orders, it had the measured easy direction for 16 and the anisotropy constant within a factor of two for 10, but another order can reverse its sign. r²SCAN has no unique form for spins that can tilt. On 60 random magnets with small cells, in the DFT code but with smearing, older PAW data and coarser k-meshes, the spin–orbit part in its multicollinear form, which we trust less, differed from the projected form's by a median of 21%, and had the other sign for 6. In the projected form, second variation came within 10% of self-consistent runs for 56 of the 58 of those that had both."}, "notes": ["In the calculated order, spins are opposed in all of the Co–Cr pairs at 2.73 Å and in none of the Co–Co pairs at 3.85 Å. The real crystal's pattern can be another.", "The anisotropy is for 0 K, and includes the dipolar energy. We haven't tested the orbital moments against measurements.", "An element's sites are numbered as they come in the structure.", "The remaining notes are on the crystal's structure and ground state.", "Without a U, r²SCAN+rVV10 can turn an insulating sulfide or selenide with moments into a metal, as r²SCAN did GaV₄S₈ in our tests, though most such metals had no gap in HSE06 either.", "r²SCAN+rVV10 can give a metal moments that are too large, or that the real one lacks, and can choose the wrong order.", "r²SCAN puts the magnetic metals Cr, Fe and Co too low in energy beside many of their compounds, so this crystal's energy above the hull may be too high."], "values": {"anisotropy_constant_MJ_per_m3": 0.26, "anisotropy_energy_meV_per_magnetic_atom": 0.068, "easy_axis": "a", "hard_axis": "c", "direction_is_clear_of_the_k_point_error": true, "orbital_moments_μB": {"spins along a": {"Co": 0.106, "Cr": 0.004, "Se2": 0.009, "Se1": 0.007}, "spins along b": {"Co": 0.105, "Cr": 0.003, "Se2": 0.006, "Se1": 0.009}}}, "structure": {"cell": {"a": 3.852, "b": 3.874, "c": 5.521}, "sites": [["Co", "1a", 0, 0, 0], ["Cr", "1d", 0.5, 0.5, 0.0043], ["Se", "1b", 0, 0.5, 0.7425], ["Se", "1c", 0.5, 0, 0.264]], "relaxed_in": "r²SCAN+rVV10", "starting_structure": "a calculated one from the Alexandria database"}, "ground_state": {"method": "r²SCAN+rVV10", "program": "dft", "energy_above_hull_meV_per_atom": 179, "magnetic_order": "antiferromagnetic"}, "notes_on_the_results": {"notes": ["Spin–orbit coupling is added to the collinear state by second variation. In r²SCAN the spin moments within atomic spheres are Co ±1.93, Cr ±2.94, Se2 ±0.14, Se1 ±0.15 μB. The magnetic atoms are taken to be those of Co and Cr.", "The easiest direction is a. Spins along b cost 0.068 meV per magnetic atom more, and along c, the hardest, 0.086. The barrier between the first two is K = 0.263 MJ/m³, to within about 0.026 from the k-points and how they are summed.", "In meV per magnetic atom, the energy along b less that along a is made of +0.072 from spin–orbit coupling in second variation with smearing, −0.005 from removing the smearing and +0.001 from the dipolar fields between the atoms (without a sample's shape). Half the change in each element's spin–orbit energy is Co +0.038, Cr +0.003, Se +0.028. That splits what two elements cause together equally between them, and would add up to the first part if second order were exact.", "Orbital moments are means over a site's atoms, projected on orthogonalised (Löwdin) atomic orbitals, in second variation, and positive where parallel to the atom's spin.", "The dipolar part is summed over the spin density of the run without spin–orbit coupling. It leaves out each atom's field on itself, taking an atom to be all the points that lie nearest to it.", "In its projected form, r²SCAN sees the spin density only along the direction that is being tested, so a tilt of the spins away from that direction has no exchange field.", "The finest k-mesh has 2,304 points. The directions' energies are summed on it by tetrahedra, which have no smearing but converge more slowly with the k-mesh. The density, the spin and orbital moments and the elements' shares have a Gaussian smearing of 0.1 eV. The PAW data and the cutoff, of 561 eV, are the defaults of the DFT code.", "The remaining notes are on the crystal's structure and ground state.", "The crystal's structure is within 0.1 Å of space group P-4m2.", "The crystal's relaxation began in space group Pm with 4 atoms in the primitive cell, and ended within 0.03 Å of the higher symmetry of space group Pmm2."]}, "run_times": {"this_property": ["r²SCAN single point (8 atoms, 288 k-points, spin-polarised): 31 s on 4 vCPUs (Intel Xeon).", "NumPy and SciPy, dipolar sum over the spin density: 3 s on 4 vCPUs (Intel Xeon).", "r²SCAN single point with force-theorem magnetic anisotropy, continued from the converged state (8 atoms, 288 k-points, 2,304-point k-mesh for the non-self-consistent bands, spin-polarised): 6.2 min on 4 vCPUs (Intel Xeon).", "Together these used 27 vCPU-minutes."]}}